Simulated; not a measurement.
{"formula": "Mn7(PO4)6", "space_group": "P-1", "property": "electric field gradients and quadrupole couplings", "method": {"name": "r²SCAN+U (U = 1.7 eV on Mn)", "program": "dft", "known_error": "In our tests on 74 crystals, none a known magnet or with a U, 83 quadrupole couplings lay typically 10% from the measured ones, but small ones can be far off, and in four salts with nearly degenerate d orbitals Fe's Mössbauer splittings were mostly 1.6 to 3 times too large."}, "notes": ["The gradients are for atoms at rest. Vzz is the tensor's principal value of largest size. A coupling is the size of eQVzz/h, for the isotope's tabulated quadrupole moment Q (Stone, IAEA, INDC(NDS)-0833, 2021). A site's number counts its element's sites in the structure's order.", "The gradients are those of the magnetic state, whose order, uneven filling of the orbitals or slight distortion can give a site a gradient or an asymmetry that the structure's symmetry forbids. Where it makes a site's atoms differ, the largest is given. An NQR line leaves out the hyperfine field of that order, which would split it.", "The remaining notes are on the crystal's structure and ground state.", "In our tests on oxides of divalent Mn or Ni, the gap in r²SCAN with a U was mostly too narrow, by up to 1.8 eV.", "r²SCAN+U can choose the wrong magnetic order, or give one to a crystal that really has none."], "caution": "Some of these results are doubtful; see the notes after them.", "values": {"sites": {"Mn1": {"Vzz_1e21_V_per_m2": 3.13, "asymmetry": 0.43, "Vzz_axis": "at 70° to its shortest bond (to O)", "isotope": "55Mn", "quadrupole_coupling_size_MHz": 25.0, "highest_NQR_line_MHz": 7.25}, "Mn2": {"Vzz_1e21_V_per_m2": -4.89, "asymmetry": 0.95, "Vzz_axis": "towards a neighbouring O", "isotope": "55Mn", "quadrupole_coupling_size_MHz": 39.1, "highest_NQR_line_MHz": 10.4}, "Mn3": {"Vzz_1e21_V_per_m2": 6.81, "asymmetry": 0.69, "Vzz_axis": "at 81° to its shortest bond (to O)", "isotope": "55Mn", "quadrupole_coupling_size_MHz": 54.3, "highest_NQR_line_MHz": 15.1}, "Mn4": {"Vzz_1e21_V_per_m2": 4.91, "asymmetry": 0.31, "Vzz_axis": "towards a neighbouring O", "isotope": "55Mn", "quadrupole_coupling_size_MHz": 39.2, "highest_NQR_line_MHz": 11.5}, "P1": {"Vzz_1e21_V_per_m2": 2.65, "asymmetry": 0.97}, "P2": {"Vzz_1e21_V_per_m2": -2.33, "asymmetry": 0.89}, "P3": {"Vzz_1e21_V_per_m2": 0.91, "asymmetry": 0.17}, "O1": {"Vzz_1e21_V_per_m2": 9.05, "asymmetry": 0.85, "isotope": "17O", "quadrupole_coupling_size_MHz": 5.6, "highest_NQR_line_MHz": 1.52}, "O2": {"Vzz_1e21_V_per_m2": 10.0, "asymmetry": 0.5, "isotope": "17O", "quadrupole_coupling_size_MHz": 6.21, "highest_NQR_line_MHz": 1.78}, "O3": {"Vzz_1e21_V_per_m2": 8.82, "asymmetry": 0.91, "isotope": "17O", "quadrupole_coupling_size_MHz": 5.46, "highest_NQR_line_MHz": 1.46}, "O4": {"Vzz_1e21_V_per_m2": 8.8, "asymmetry": 0.41, "isotope": "17O", "quadrupole_coupling_size_MHz": 5.45, "highest_NQR_line_MHz": 1.58}, "O5": {"Vzz_1e21_V_per_m2": 9.09, "asymmetry": 0.07, "isotope": "17O", "quadrupole_coupling_size_MHz": 5.63, "highest_NQR_line_MHz": 1.69}, "O6": {"Vzz_1e21_V_per_m2": 8.64, "asymmetry": 0.69, "isotope": "17O", "quadrupole_coupling_size_MHz": 5.35, "highest_NQR_line_MHz": 1.49}, "O7": {"Vzz_1e21_V_per_m2": 11.6, "asymmetry": 0.18, "isotope": "17O", "quadrupole_coupling_size_MHz": 7.16, "highest_NQR_line_MHz": 2.14}, "O8": {"Vzz_1e21_V_per_m2": 8.97, "asymmetry": 0.69, "isotope": "17O", "quadrupole_coupling_size_MHz": 5.55, "highest_NQR_line_MHz": 1.55}, "O9": {"Vzz_1e21_V_per_m2": -9.78, "asymmetry": 0.93, "isotope": "17O", "quadrupole_coupling_size_MHz": 6.05, "highest_NQR_line_MHz": 1.62}, "O10": {"Vzz_1e21_V_per_m2": 9.47, "asymmetry": 0.8, "isotope": "17O", "quadrupole_coupling_size_MHz": 5.86, "highest_NQR_line_MHz": 1.6}, "O11": {"Vzz_1e21_V_per_m2": 11.4, "asymmetry": 0.31, "isotope": "17O", "quadrupole_coupling_size_MHz": 7.08, "highest_NQR_line_MHz": 2.09}, "O12": {"Vzz_1e21_V_per_m2": 8.98, "asymmetry": 0.68, "isotope": "17O", "quadrupole_coupling_size_MHz": 5.56, "highest_NQR_line_MHz": 1.55}}}, "structure": {"cell": {"a": 6.337, "b": 8.335, "c": 9.148, "alpha": 100.46, "beta": 108.38, "gamma": 103.18}, "sites": [["Mn", "1a", 0, 0, 0], ["Mn", "2i", 0.0631, 0.7543, 0.544], ["Mn", "2i", 0.2689, 0.8007, 0.2546], ["Mn", "2i", 0.3659, 0.4457, 0.1069], ["P", "2i", 0.1092, 0.6115, 0.8518], ["P", "2i", 0.2376, 0.1641, 0.7733], ["P", "2i", 0.392, 0.2248, 0.3654], ["O", "2i", 0.0186, 0.2041, 0.6654], ["O", "2i", 0.1019, 0.6113, 0.6835], ["O", "2i", 0.1156, 0.5217, 0.1606], ["O", "2i", 0.1454, 0.7821, 0.9625], ["O", "2i", 0.2246, 0.9807, 0.7141], ["O", "2i", 0.2279, 0.2008, 0.9433], ["O", "2i", 0.2413, 0.2572, 0.4621], ["O", "2i", 0.2731, 0.0511, 0.2377], ["O", "2i", 0.3123, 0.5347, 0.9222], ["O", "2i", 0.3678, 0.771, 0.5135], ["O", "2i", 0.4414, 0.369, 0.2867], ["O", "2i", 0.461, 0.2841, 0.7747]], "relaxed_in": "r²SCAN+U (U = 1.7 eV on Mn)", "starting_structure": "a calculated one from the Materials Project"}, "ground_state": {"method": "r²SCAN+U", "program": "dft", "energy_above_hull_meV_per_atom": 5, "magnetic_order": "ferrimagnetic", "kind_of_order_is_decided_in_this_method": false}, "notes_on_the_results": {"notes": ["By Löwdin's projections, Mn2's d orbitals hold 4.95 electrons, and dxy + dx²−y² − (dxz + dyz)/2 − dz² is −0.43, with z along the axis of Vzz; Mn3's d orbitals hold 5.18 electrons, and dxy + dx²−y² − (dxz + dyz)/2 − dz² is +0.04, with z along the axis of Vzz; Mn4's d orbitals hold 4.95 electrons, and dxy + dx²−y² − (dxz + dyz)/2 − dz² is +0.43, with z along the axis of Vzz. These counts move charge from anions to cations, so they compare only between sites with like neighbours, and to about 0.03 electron. A positive imbalance makes Vzz more positive, but uneven p orbitals, which aren't counted, often outweigh it.", "Where the asymmetry is near 1, Vzz's sign and axis say little.", "The remaining notes are on the crystal's structure and ground state.", "The magnetic order is undecided, since the lowest states are too close to rank with confidence.", "The gap depends on the order: in r²SCAN+U and on the same k-points, another state, with opposed spins and no net moment, has a gap that is 0.31 eV wider.", "The electrons with a U may settle in several states, and this is the lowest that a search found in this cell."]}, "run_times": {"this_property": ["r²SCAN+U single point with electric field gradients (37 atoms, 96 k-points, spin-polarised): 94 s on 16 vCPUs (AMD EPYC).", "r²SCAN+U single point (37 atoms, 96 k-points, spin-polarised): 2.3 min on 16 vCPUs (AMD EPYC).", "Together these used 62 vCPU-minutes."]}}